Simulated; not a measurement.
{"formula": "CaCu3Ru4O12", "space_group": "Im-3", "property": "vacancy", "of": {"defect": "O vacancy", "charge": 0}, "method": {"name": "r²SCAN supercell, relaxed in a fixed cell", "program": "dft", "known_error": "In 25 pure metals the vacancy's energy was 0.3 eV from the measured one on average and up to 1.1 eV off, and O's in twelve oxides 0.8 eV and up to 1.9; no alloy or metallic compound was checked, and of magnetic compounds only two oxides, whose O vacancies were 0.3 and 0.9 eV too high."}, "notes": ["It is in a ferrimagnetic supercell of 80 atoms that repeats every 10.5 Å.", "In the compound the chemical potential of O is at most its element's, and wherever it is lower, the vacancy costs less by as much.", "The remaining notes are on the crystal's structure and ground state.", "r²SCAN binds monovalent Cu in oxides too weakly against divalent Cu and the metal, by about 0.1 eV for each Cu atom in our test against measurement. So it makes Cu₂O unstable against CuO and Cu, though the real one is stable.", "Without a U, r²SCAN can turn an insulating oxide or halide with moments into a metal.", "r²SCAN can give a metal moments that are too large, or that the real one lacks, and can choose the wrong order."], "caution": "The crystal's structure or ground state is in some doubt; see the notes after the results.", "values": {"formation_energy_with_its_atom_put_in_its_element_eV": 3.62, "the_same_with_no_atom_moved_eV": 3.93, "element_as": "O₂ molecules", "change_of_net_moment_muB": 0.0}, "structure": {"cell": {"a": 7.411}, "sites": [["Ca", "2a", 0, 0, 0], ["Cu", "6b", 0, 0.5, 0.5], ["Ru", "8c", 0.25, 0.25, 0.25], ["O", "24g", 0, 0.1724, 0.3082]], "relaxed_in": "r²SCAN", "starting_structure": "a measured one from the Crystallography Open Database"}, "ground_state": {"method": "r²SCAN", "program": "dft", "energy_above_hull_meV_per_atom": 5, "magnetic_order": "ferrimagnetic"}, "notes_on_the_results": {"notes": ["Relaxing moves the nearest atoms: 1 Cu by 0.27 Å inwards; 2 Ru by under 0.01 Å.", "A learned potential (PET-OMat) gave DFT its first guess, and found no other low minimum by pushing the atoms around this vacancy.", "The remaining notes are on the crystal's structure and ground state.", "The ground state leaves out spin–orbit coupling, which is strong on Ru, and can change or remove the moments, and with them the order and any gap."]}, "run_times": {"this_property": ["The learned potential PET-OMat, relaxations of a supercell with a vacancy (79 atoms, 1 defect position): 32 s on 16 vCPUs (AMD EPYC).", "r²SCAN relaxation in a fixed cell, 2 runs (3×3×3 k-mesh, spin-polarised): 1.9 min (80 atoms, 4 steps) and 2.7 min (79 atoms, 5 steps) on 16 vCPUs (AMD EPYC).", "r²SCAN single point, 3 runs (spin-polarised): from 8 s (20 atoms, 108 k-points) to 10 min (79 atoms, 3×3×3 k-mesh) on 4 vCPUs, summing to 11 min.", "r²SCAN single point (79 atoms, 6×6×6 k-mesh, spin-polarised): 19 s on one H100 GPU.", "Together these used 2.1 vCPU-hours and 19 s of an H100.", "Its runs, timed or not, include those on the perfect crystal, but not any shared ones behind its element's energy."]}}